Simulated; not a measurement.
{"formula": "Cs2LiGaAs2", "space_group": "Ibam", "property": "spin–orbit splittings at the band edges", "method": {"name": "r²SCAN with spin–orbit coupling", "program": "dft", "known_error": "In our tests on 11 semiconductors with no atom heavier than tellurium, r²SCAN's split-off energies were typically 5% under the measured ones (in Carrier and Wei, arXiv:cond-mat/0403409), while its gaps are usually too narrow, and its spin splittings have had only one test against measurement (Sakano et al., arXiv:1205.3005)."}, "notes": ["The bands, and so the gap, were made self-consistent with spin–orbit coupling, with no atom moved.", "The crystal has an inversion, which with time reversal keeps every level twofold, so no band's spins are split.", "Coordinates of k are in the reciprocal axes of the conventional cell.", "The remaining notes are on the crystal's structure and ground state.", "The gap in r²SCAN+rVV10 is typically 20 to 30% too narrow, by our tests."], "structure": {"cell": {"a": 6.477, "b": 16.477, "c": 6.437}, "sites": [["Cs", "8j", 0.2302, 0.1734, 0], ["Li", "4a", 0, 0, 0.25], ["Ga", "4b", 0.5, 0, 0.25], ["As", "8j", 0.2219, 0.4192, 0]], "relaxed_in": "r²SCAN+rVV10", "starting_structure": "a calculated one, made by putting other elements into a structure from the Materials Project or the Crystallography Open Database and relaxing it with the learned potential PET-OMat"}, "values": {"r²SCAN_gap_without_the_coupling_eV": 1.45, "r²SCAN_gap_with_the_coupling_eV": 1.4, "valence_top_at": "zone-boundary point k = (0, 1, 0)", "conduction_bottom_at": "Γ", "valence_spin_splitting_meV": 0, "valence_spin_splitting_coefficient_α_eV_Å": 0, "conduction_spin_splitting_meV": 0, "conduction_spin_splitting_coefficient_α_eV_Å": 0}, "ground_state": {"method": "r²SCAN+rVV10", "program": "dft", "energy_above_hull_meV_per_atom": 0, "magnetic_order": "none"}, "notes_on_the_results": {"notes": ["Without the coupling, neither edge is a threefold level that lies clear of the other bands, so no split-off energy is given."]}, "run_times": {"this_property": ["r²SCAN single point, 2 runs (12 atoms): 9 s (32 k-points) and 15 s (120 k-points) on 4 vCPUs (Intel Xeon).", "r²SCAN single point with band energies (12 atoms, 32 k-points, bands at 60 k-points): 7 s on 16 vCPUs (AMD EPYC).", "r²SCAN single point with band energies, 2 runs (12 atoms, 32 k-points): 11 s (bands at 36 k-points) and 12 s (bands at 15 k-points) on 4 vCPUs.", "r²SCAN+SOC single point with band energies (12 atoms, 32 k-points, with a search for the band edges over many further k-points): 18 s on 16 vCPUs (Intel Xeon).", "Together these used 9.8 vCPU-minutes."]}}